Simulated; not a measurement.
{"reaction": "HfPh4 → HfPh3 + Ph", "what": "Loss of Ph from tetraphenylhafnium as a radical, in the gas", "ligands": {"Ph": "phenyl"}, "about": "Each species is calculated as one uncharged molecule in vacuum, in its lowest form found, whatever its form in a real solid, liquid or vapour. Molecules are chosen to fill series, and some have never been made.", "series": ["Loss of Ph from MPh4 as a radical, in the gas", "Loss of X from HfX4 as a radical, in the gas", "Loss of Ph from HfPhZ3 as a radical, in the gas"], "method": {"program": "The DFT code, in Gaussian basis sets, with all electrons and scalar relativity (X2C).", "structures": "Shapes, conformers and spins were searched with the learned potential OrbMol-v2. The lowest few of each spin were then relaxed in PBE0-D3(BJ), which also gave the harmonic vibrations. That used x2c-TZVPPall on C and H, and the energies' basis on other atoms.", "energies": "Single points on those structures, each with a search for lower electronic states, in x2c-TZVPPall (quadruple zeta from K on) with added diffuse functions, and with no counterpoise correction. Open shells are unrestricted, and so is a singlet where that lowers it. Each species has the spin that is lowest in ωB97M-V, which is the main method. ωB97M(2) is a double hybrid. Its second-order term can fail badly for a partly filled d shell, above all in the first row.", "thermal_terms": "An ideal gas at 1 bar, of rigid rotors with PBE0-D3(BJ)'s unscaled harmonic vibrations. The entropy of modes under about 100 cm⁻¹ is damped by Grimme's formula. Only one conformer counts, so entropies and free energies of floppy molecules are rough. All the methods share these terms, and the spin–orbit shift.", "charges_and_bond_orders": "Intrinsic charges and spin populations come from the DFT code's own form of intrinsic atomic orbitals, and bond orders are Wiberg–Mayer indices in similar orbitals.", "spin_orbit_coupling": "Its shift is that of self-consistent two-component PBE0, in a triple-zeta basis with spin–orbit core potentials on heavy atoms. A light degenerate radical has its first-order lowering instead, and a free F, Cl or Br atom has its hydride's shift plus that lowering (an atom's from the DFT code's built-in PBE atom)."}, "check_against_measurements": "This reaction counts as unchecked, as the check had too few cases like it. On 30 measured transition metals' bond enthalpies (nearly all to F, Cl or methyl, and none of them to Zr or Hf), ωB97M-V is off by a mean of 18 kJ/mol (4.8%), and passes the marks that were set beforehand.", "check_of_the_search": "Of 139 random reactions that were searched again, with 2.5 times the effort and other random starts, 0 of 263 species and 2 of 32 saddles came out over 4 kJ/mol lower. The largest fall in a barrier was 41 kJ/mol (13%). The reaction enthalpies moved by a mean of 0.1 kJ/mol (0.04%). That leaves out 1 whose repeat hadn't ended.", "products_less_reactants": {"enthalpy_at_298_K_kJ_per_mol": {"ωB97M-V": 386.8, "PBE0-D3(BJ)": 374.3, "r²SCAN-D4": 354.7, "ωB97M(2)": 389.6}, "agreement": "The 4 values agree on its sign. They span 35 kJ/mol, or 9% of ωB97M-V's.", "its_parts_kJ_per_mol": {"ωB97M-V electronic energy": 395.5, "spin–orbit shift": -0.2, "PBE0-D3(BJ) zero-point energy": -7.2, "heating to 298 K": -1.4}, "PBE0-D3(BJ)_entropy_at_298_K_J_per_mol_K": 191, "ωB97M-V_Gibbs_energy_at_1_bar_kJ_per_mol": {"298 K": 330, "500 K": 288, "700 K": 247}, "D3(BJ)_dispersion's_part_of_PBE0's_value_kJ_per_mol": 23.6}, "the_broken_bond_in_PBE0-D3(BJ)": {"ligand": "Ph", "distances_Å": {"Hf–C": 2.192}, "bond_order": 0.84, "relaxed_force_constant_N_per_m": 202, "ligand's_intrinsic_charge_e": -0.35, "ligand's_Bader_charge_e": -0.58, "electronic_energy_to_part_the_unrelaxed_fragments_kJ_per_mol": 410, "their_relaxation_afterwards_kJ_per_mol": {"the rest": -11, "the ligand": -16}}, "ceilings_on_the_rate": {"method": "A rough ceiling, as no path was searched: the equilibrium constant, times the rate at which the two products would rejoin if every collision of hard spheres 5 Å across did so, and at most kT/h. A barrier to rejoining, a change of spin or the need to line up makes the real rate lower, perhaps by powers of ten. It's the forward rate alone, in the high-pressure limit, so a small molecule at a reactor's pressure can be far slower, and a surface far faster. The rates aren't checked against measurements, and an error of 10 kJ/mol changes one 8-fold at 300 °C. The methods share their entropies, whose error can be tenfold too, and isn't in the spread.", "200 °C": {"log10_of_the_rate_per_s": {"ωB97M-V": -22.8, "PBE0-D3(BJ)": -21.4, "r²SCAN-D4": -19.2, "ωB97M(2)": -23.1}, "spread_across_methods_in_powers_of_ten": 3.9, "in_ωB97M-V": {"set_by": "the products' parting", "ΔH_kJ_per_mol": 385, "log10_of_the_prefactor_of_exp(−ΔH/RT)_per_s": 19.7}}, "300 °C": {"log10_of_the_rate_per_s": {"ωB97M-V": -15.3, "PBE0-D3(BJ)": -14.1, "r²SCAN-D4": -12.3, "ωB97M(2)": -15.5}, "spread_across_methods_in_powers_of_ten": 3.2, "in_ωB97M-V": {"set_by": "the products' parting", "ΔH_kJ_per_mol": 383, "log10_of_the_prefactor_of_exp(−ΔH/RT)_per_s": 19.7}}, "400 °C": {"log10_of_the_rate_per_s": {"ωB97M-V": -10.0, "PBE0-D3(BJ)": -9.0, "r²SCAN-D4": -7.5, "ωB97M(2)": -10.2}, "spread_across_methods_in_powers_of_ten": 2.7, "in_ωB97M-V": {"set_by": "the products' parting", "ΔH_kJ_per_mol": 382, "log10_of_the_prefactor_of_exp(−ΔH/RT)_per_s": 19.6}}}, "species": [{"species": "HfPh4", "name": "tetraphenylhafnium", "formula": "C24H20Hf", "spin": "singlet", "starts_relaxed": {"by the learned potential": 32, "by DFT, until clearly higher": 2}, "in_PBE0-D3(BJ)": {"bonds_to_the_centre": [{"ligand": "Ph", "count": 4, "distances_Å": {"Hf–C": 2.192}, "bond_order": 0.84, "relaxed_force_constant_N_per_m": 202, "ligand's_intrinsic_charge_e": -0.35}], "angles_degrees": {"C–Hf–C": [109, 110]}, "centre's_charge_e": {"intrinsic": 1.41, "Bader": 2.3}, "dipole_moment_D": 0.0, "highest_filled_level_eV": -7.15, "orbital_gap_eV": 5.64, "zero_point_energy_kJ_per_mol": 942.9, "entropy_at_298_K_J_per_mol_K": 691, "strongest_harmonic_infrared_bands_[cm⁻¹,km/mol]": [[241, 129], [719, 204], [1105, 221], [3193, 92], [3207, 112]], "atoms_Å": "Hf 0.000 0.000 0.000; C 0.150 -0.197 -3.066; C -0.205 -0.417 -4.390; C -1.515 -0.748 -4.702; C -2.463 -0.857 -3.693; C -2.099 -0.636 -2.374; C -0.783 -0.302 -2.025; H 1.184 0.068 -2.850; H 0.536 -0.330 -5.177; H -1.800 -0.920 -5.734; H -3.487 -1.114 -3.939; H -2.857 -0.726 -1.601; C -2.119 1.211 2.119; C -3.219 1.147 2.960; C -3.892 -0.055 3.131; C -3.463 -1.192 2.463; C -2.359 -1.119 1.625; C -1.660 0.080 1.429; H -1.607 2.161 2.000; H -3.555 2.035 3.484; H -4.753 -0.105 3.788; H -3.986 -2.132 2.598; H -2.038 -2.028 1.118; C 1.817 -2.652 -0.326; C 2.699 -3.625 0.119; C 3.111 -3.633 1.445; C 2.642 -2.668 2.323; C 1.759 -1.698 1.869; C 1.324 -1.663 0.536; H 1.506 -2.666 -1.366; H 3.067 -4.380 -0.566; H 3.801 -4.393 1.794; H 2.962 -2.673 3.359; H 1.398 -0.957 2.581; C 0.450 3.012 -0.435; C 1.028 4.274 -0.406; C 2.300 4.434 0.124; C 2.989 3.335 0.620; C 2.403 2.079 0.589; C 1.119 1.884 0.062; H -0.546 2.913 -0.862; H 0.490 5.130 -0.797; H 2.756 5.416 0.149; H 3.983 3.462 1.032; H 2.961 1.233 0.981"}}, {"species": "HfPh3", "name": "triphenylhafnium", "formula": "C18H15Hf", "spin": "doublet", "⟨S²⟩_in_ωB97M-V": 0.751, "starts_relaxed": {"by the learned potential": 32, "by DFT, until clearly higher": 1}, "in_PBE0-D3(BJ)": {"bonds_to_the_centre": [{"ligand": "Ph", "count": 3, "distances_Å": {"Hf–C": 2.176}, "bond_order": 0.85, "relaxed_force_constant_N_per_m": 177, "ligand's_intrinsic_charge_e": -0.34}], "angles_degrees": {"C–Hf–C": [116, 117]}, "centre's_charge_e": {"intrinsic": 1.02, "Bader": 1.78}, "centre's_intrinsic_spin_population": 1.0, "dipole_moment_D": 0.04, "highest_filled_level_eV": -4.51, "orbital_gap_eV": 2.95, "zero_point_energy_kJ_per_mol": 705.2, "entropy_at_298_K_J_per_mol_K": 595, "strongest_harmonic_infrared_bands_[cm⁻¹,km/mol]": [[252, 71], [717, 136], [1083, 115], [3194, 69], [3207, 82]], "atoms_Å": "Hf 0.000 0.000 0.000; C 0.092 -2.972 -1.533; C -0.275 -4.306 -1.509; C -1.040 -4.802 -0.457; C -1.438 -3.962 0.569; C -1.065 -2.622 0.533; C -0.296 -2.094 -0.513; H 0.687 -2.605 -2.363; H 0.032 -4.970 -2.309; H -1.325 -5.847 -0.442; H -2.032 -4.345 1.390; H -1.399 -1.980 1.353; C -3.082 0.817 1.031; C -3.893 1.777 1.610; C -3.364 3.012 1.974; C -2.024 3.286 1.757; C -1.221 2.313 1.171; C -1.724 1.062 0.794; H -3.515 -0.140 0.754; H -4.943 1.571 1.784; H -4.003 3.761 2.426; H -1.609 4.246 2.040; H -0.167 2.558 1.006; C 1.372 2.404 -1.886; C 2.442 2.791 -2.675; C 3.500 1.914 -2.897; C 3.487 0.651 -2.331; C 2.405 0.273 -1.543; C 1.325 1.132 -1.302; H 0.557 3.102 -1.725; H 2.460 3.778 -3.122; H 4.335 2.222 -3.515; H 4.310 -0.033 -2.502; H 2.417 -0.733 -1.113"}}, {"species": "Ph", "name": "phenyl radical", "formula": "C6H5", "smiles": "[c]1ccccc1", "spin": "doublet", "⟨S²⟩_in_ωB97M-V": 0.759}], "run_times": ["search over shapes, conformers and spins, with the learned potential OrbMol-v2, 3 runs (11 to 45 atoms): 17 to 356 s each on 4 vCPUs (AMD EPYC).", "PBE0-D3(BJ) relaxations and vibrations, in the DFT code (45 atoms): 1,143 s on 32 vCPUs (AMD EPYC).", "single points in four functionals, with PBE0's charges and bond orders, in the DFT code (45 atoms): 419 s on 32 vCPUs (AMD EPYC).", "PBE0-D3(BJ) relaxations and vibrations, in the DFT code (34 atoms): 4,764 s on 16 vCPUs (AMD EPYC).", "single points in four functionals, with PBE0's charges and bond orders, in the DFT code (34 atoms): 756 s on 16 vCPUs (AMD EPYC).", "PBE0-D3(BJ) relaxations and vibrations, in the DFT code (11 atoms): 28 s on 4 vCPUs (AMD EPYC).", "single points in four functionals, with PBE0's charges and bond orders, in the DFT code (11 atoms): 41 s on 4 vCPUs (AMD EPYC).", "PBE0 single points without and with spin–orbit coupling, in the DFT code, 2 runs (34 to 45 atoms): 77 to 308 s each on 16 vCPUs (AMD EPYC).", "PBE0 single points without and with spin–orbit coupling, in the DFT code (11 atoms): 17 s on 4 vCPUs (AMD EPYC).", "PBE0-D3(BJ) single points of the two unrelaxed fragments, in the DFT code (34 atoms): 45 s on 16 vCPUs (AMD EPYC)."]}